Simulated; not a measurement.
{"formula": "Sc4Rh", "space_group": "I4/m", "property": "plasma frequency and Fermi velocity", "method": {"name": "r²SCAN", "program": "The DFT code and BoltzTraP2 26.3.1", "known_error": "In our tests on 28 metals, its plasma frequencies missed the measured ones by 13% in the median and were mostly too high, most of all in the magnets Fe and FeSn, at 1.7 and 2.6 times the measured."}, "notes": ["BoltzTraP2 interpolated the bands from 340 irreducible k-points. The sums over the Fermi surface are at 300 K, without spin–orbit coupling. The plasma frequency is Drude's, unscreened. All electrons are taken to have one mean free path λ, which isn't calculated. Correlations that make electrons heavier are left out.", "These are the figures of the magnetic order that is given, and can change much with that order."], "caution": "The crystal's structure or ground state is in some doubt; see the notes after the results.", "structure": {"cell": {"a": 8.063, "c": 3.322}, "sites": [["Sc", "8h", 0.2361, 0.422, 0], ["Rh", "2a", 0, 0, 0]], "relaxed_in": "r²SCAN", "starting_structure": "a calculated one from the Alexandria database"}, "values": {"plasma_frequency_eV": 2.41, "rms_fermi_velocity_1e5_m_per_s": 2.38, "resistivity_times_mean_free_path_1e-16_ohm_m2": 22.9, "lowest_plasma_frequency_eV": 1.87, "highest_plasma_frequency_eV": 3.22, "resistivity_times_mean_free_path_along_best_axis_1e-16_ohm_m2": 13.5, "resistivity_times_mean_free_path_along_worst_axis_1e-16_ohm_m2": 35.0}, "ground_state": {"method": "r²SCAN", "program": "dft", "energy_above_hull_meV_per_atom": 46, "magnetic_order": "antiferromagnetic"}, "notes_on_the_results": {"notes": ["The plasma frequency is 1.87 eV in the ab plane and 3.22 along c, with a root mean square of 2.41. On their own k-mesh, these sums have 0.85 states per eV and atom at the Fermi level.", "The resistivity times λ is 35.0 × 10⁻¹⁶ Ω m² in the ab plane and 13.5 along c, with a harmonic mean of 22.9.", "The remaining notes are on the crystal's structure and ground state.", "Only some starts reach its moments, and DFT often gives such a metal moments that the real one lacks, so this one's may not be real."]}, "run_times": {"this_property": ["r²SCAN single point with band energies, 5 runs (10 atoms, 540 k-points, spin-polarised): from 26 s (bands at 136 k-points) to 41 s (bands at 340 k-points) on 16 vCPUs (AMD EPYC), summing to 2.9 min.", "BoltzTraP2, band interpolation and Boltzmann transport, 3 runs (10 atoms, 14 bands): from 3 s (55 irreducible k-points) to 5 s (340 irreducible k-points) on 4 vCPUs (Intel Xeon), summing to 12 s.", "Together these used 47 vCPU-minutes."]}}